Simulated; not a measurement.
{"formula": "Tb2AuAl6Si4", "space_group": "R-3m", "property": "orbital make-up of the electronic states", "method": {"name": "r²SCAN, with Löwdin's projections of the states", "program": "our DFT code", "known_error": "In our tests on 61 crystals, our DFT code and VASP agreed within 0.05 eV on a centre and 1 point on a share nine times in ten, but another choice of orbitals often changes a share by 10 to 60% of itself, and typically moves a centre by 0.1 eV, or by 0.3 for an early metal's d and 0.7 for a metal's p."}, "notes": ["Our DFT code projects the states on free atoms' orbitals, made orthogonal by Löwdin's method, and our own script averages over energy, so counts and shares are approximate.", "A shell's centre is the mean energy of the middle 80% of its filled states, over all its element's atoms, and its marks are the means around their 10% and 90% points. Its count includes its share of the bonds, so a formally empty shell has one too.", "Energies are from the Fermi level, and states are counted down to −12 eV, or −17 for Tb 5d, Al 3p and Si 3p. A shell may have gaps between its marks, so its centre is a mean and needn't be a level. Weight in a distant band can pull a mark far out, and the centre too.", "Densities of states are of both spins, and are converged to about 5%, except beside narrow peaks and in dips. Those at the Fermi level are averaged over about 0.1 eV, so beside a steep edge they take in its tail.", "The rest of the states lies in shells that aren't named, such as most elements' outer s, or in no orbital, as between the atoms. Most metals' empty p shells aren't projected on, so their neighbours' counts and shares take in part of that weight.", "The d shell of Tb is wide enough to take in part of the neighbours' states, so its weight in the filled states and at the Fermi level can be too high.", "These states are calculated without spin–orbit coupling, which would split Au 5d.", "The remaining notes are on the crystal's structure and ground state.", "Tb is calculated as trivalent, with its 4f electrons held in the core, so their moment and levels are left out. Its PAW file is pslibrary's, regenerated with an added f projector that was set by agreement with VASP.", "The ground state's values with spin–orbit coupling are our DFT code's without it, plus the changes that VASP finds in r²SCAN, since our DFT code can't add it with our PAW files that hold 4f electrons in the core."], "structure": {"cell": {"a": 4.183, "c": 50.563}, "sites": [["Tb", "6c", 0, 0, 0.4343], ["Au", "3a", 0, 0, 0], ["Al", "6c", 0, 0, 0.0514], ["Al", "6c", 0, 0, 0.1852], ["Al", "6c", 0, 0, 0.3171], ["Si", "6c", 0, 0, 0.1354], ["Si", "6c", 0, 0, 0.2664]], "relaxed_in": "r²SCAN", "starting_structure": "a measured one from the Crystallography Open Database"}, "values": {"filled_shells": {"Tb 5d": {"electrons_per_atom": 2.2, "centre_eV": -3.04, "lower_mark_eV": -7.5, "upper_mark_eV": -0.5}, "Au 5d": {"electrons_per_atom": 9.5, "centre_eV": -6.89, "lower_mark_eV": -7.7, "upper_mark_eV": -5.5}, "Al 3p": {"electrons_per_atom": 2.0, "centre_eV": -4.69, "lower_mark_eV": -9.5, "upper_mark_eV": -1.4}, "Si 3p": {"electrons_per_atom": 3.2, "centre_eV": -3.46, "lower_mark_eV": -6.3, "upper_mark_eV": -1.5}}, "states_at_the_fermi_level_per_eV_per_atom": 0.22, "mean_states_per_eV_per_atom_in_ranges_from_the_fermi_level": {"−1.5 to 0 eV": 0.22, "−0.3 to 0 eV": 0.2, "0 to 0.3 eV": 0.26, "0 to 1.5 eV": 0.4}, "shares_at_the_fermi_level_percent": {"Tb 5d": 37, "Al 3p": 25, "Si 3p": 16, "Au 5d": 1, "the rest": 21}, "states_at_the_fermi_level_per_eV_per_atom_of_its_element": {"Tb 5d": 0.53, "Au 5d": 0.023, "Al 3p": 0.12, "Si 3p": 0.11}}, "ground_state": {"method": "r²SCAN", "program": "our DFT code", "energy_above_hull_meV_per_atom": 0, "magnetic_order_without_4f_moments": "none"}, "notes_on_the_results": {"notes": ["Within 1.5 eV of the Fermi level the density of states, per eV and atom and averaged over about 0.1 eV, is highest (0.62) at the upper end of that range. Within 1.5 eV of the Fermi level it is lowest (0.19) at −0.80 eV."]}, "run_times": {"this_property": ["Our DFT code, r²SCAN single point with density of states (13 atoms, 10×10×10 k-mesh, 18×18×18 k-mesh for the density of states): 45 s on 16 vCPUs (AMD EPYC)."]}}